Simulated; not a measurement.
{"formula": "Cr3GaC2", "space_group": "P6_3/mmc", "property": "magnetic ground state among collinear orders", "method": {"name": "r²SCAN", "program": "dft", "known_error": "On metals of V to Ni other than oxides and halides in our tests, it told rightly whether a magnet has a net moment or is an antiferromagnet in 82 of 96, made strong magnets' net moments 14% too large on average, and gave moments to 13 of 22 that have no magnetic order. Its competing phases and elements may have used one too. Put on one zero, their energies agreed within 0.13 meV per atom in nine of ten, but about one magnetic run in fifty ended in another state."}, "notes": ["The moments are spins alone, and a site's is that within a sphere whose radius is about 0.4 of its atom's shortest bond.", "A label such as Cr1 counts that element's sites, in the structure's order.", "Moments that are too large can reverse the polarisation's sign, as they do in iron.", "r²SCAN puts the magnetic metals Cr, Fe and Co too low in energy beside many of their compounds, so one that has been made can seem unstable, most of all where that element is among its competing phases.", "In our tests r²SCAN made most magnetic metals' net moments too large, a few by over half. A weak moment can be several times too large, and even a large one may not be real."], "caution": "Some of these results are doubtful; see the notes after them.", "values": {"magnetic_order": "ferrimagnetic", "kind_of_order_is_decided_in_this_method": true, "net_moment_μB_per_formula_unit": 2.3, "magnetisation_T": 0.41, "site_moments_μB": {"Cr1": -1.71, "Cr2": 1.85, "Ga": -0.08, "C": -0.07}, "spin_polarisation_at_fermi_level_percent": -13, "list_of_orders": [{"order": "the ground state's order (spins opposed in all of the Cr1–Cr2 pairs at 2.73 Å, none of the Cr2–Cr2 pairs at 4.58 Å and all of the Cr1–Cr2 pairs at 6.54 Å)", "energy_meV_per_magnetic_atom": -28}, {"order": "spins opposed in half of the Cr1–Cr2 pairs at 2.73 Å, none of the Cr2–Cr2 pairs at 4.58 Å and half of the Cr1–Cr2 pairs at 6.54 Å", "energy_meV_per_magnetic_atom": -15.7}, {"order": "parallel spins", "energy_meV_per_magnetic_atom": 0}]}, "structure": {"cell": {"a": 2.974, "c": 17.065}, "sites": [["Cr", "2a", 0, 0, 0], ["Cr", "4f", "1/3", "2/3", 0.1271], ["Ga", "2b", 0, 0, 0.25], ["C", "4f", "1/3", "2/3", 0.5705]], "relaxed_in": "r²SCAN", "starting_structure": "a calculated one from the Open Quantum Materials Database"}, "ground_state": {"method": "r²SCAN", "program": "dft", "energy_above_hull_meV_per_atom": 8}, "notes_on_the_results": {"notes": ["By their coarse meshes of k-points, the list's energies can be several meV off.", "The polarisation is averaged over about 0.1 eV, and is negative since it favours the minority spin.", "Spins are opposed in all of the Cr1–Cr2 pairs at 2.77 Å and in none of the Cr1–Cr1 pairs at 2.97 Å.", "This is the lowest state found from 23 collinear starts. The list's distances and energies, per Cr, are from rougher runs with fewer k-points, on the structure relaxed from parallel spins. With the two compared states relaxed and with the full k-points, this state lies 36 meV per Cr below parallel spins. The list leaves out further states, from +2.1 up."]}}